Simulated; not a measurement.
{"formula": "BaAu2SnSe3S", "space_group": "P1", "property": "Pockels effect", "method": {"name": "r²SCAN perturbation theory for χ⁽²⁾, the Raman tensors and the Born charges, and r²SCAN+rVV10 finite displacements for the vibrations at Γ, in a clamped cell at 0 K and at low optical frequency", "program": "The DFT code, with our own scripts for combining those by Veithen, Gonze and Ghosez's formula", "known_error": "In our tests on three crystals whose gaps in r²SCAN are under 1.5 eV, CdSe's r was 0.9 times the measured one, GaAs's 1.4 times, and CuCl's had the wrong sign."}, "notes": ["r is in Voigt's notation, with x along a and y in the plane of a and b. Symmetry gives the entries that aren't listed, and all change sign in the inverted crystal.", "Each largest value is over all polarisations of the light and directions of the field. The field's sense, which isn't given, is the one that makes r positive, and its parts' signs follow that.", "A field E changes the refractive index n by −n³rE/2.", "The electrons' and the ions' parts are given for the six largest entries only.", "Where a cation has a lone pair, as Pb, Bi and Sn can, r²SCAN can greatly overstate the polar distortion, as it did in PbTiO₃ and Sn₂P₂S₆.", "The values leave out spin–orbit coupling."], "caution": "The crystal's structure or ground state is in some doubt; see the notes after the results.", "structure": {"cell": {"a": 6.632, "b": 6.685, "c": 6.706, "alpha": 103.27, "beta": 119.15, "gamma": 106.07}, "sites": [["Ba", "1a", 0, 0, 0], ["Au", "1a", 0.4979, 0.6773, 0.1761], ["Au", "1a", 0.5022, 0.3133, 0.837], ["Sn", "1a", 0.9932, 0.4906, 0.4942], ["Se", "1a", 0.0248, 0.4917, 0.8902], ["Se", "1a", 0.3996, 0.4912, 0.5414], ["Se", "1a", 0.9714, 0.8594, 0.4651], ["S", "1a", 0.6154, 0.1457, 0.1185]], "relaxed_in": "r²SCAN+rVV10", "starting_structure": "a calculated one from the Open Quantum Materials Database"}, "values": {"largest_r_pm_per_V": 6.39, "largest_n3r_pm_per_V": 123, "largest_n3r_over_the_permittivity_along_the_field_pm_per_V": 8.27, "of_the_largest_r": {"light_polarised": "at θ = 89° from z and φ = 178° from x", "field": "at θ = 61° from z and φ = −2° from x", "electrons_part_pm_per_V": 2.81, "ions_part_pm_per_V": 3.57, "clamped_permittivity_along_the_field": 15.1, "vibrations_that_give_most": [{"frequency_cm-1": 30, "part_pm_per_V": 4.12, "kinetic_energy": "61% on Ba, 20% on Se and 15% on Au"}, {"frequency_cm-1": 50, "part_pm_per_V": -0.89, "kinetic_energy": "81% on Au"}]}, "of_the_largest_n3r": {"light_polarised": "at θ = 80° from z and φ = −5° from x", "field": "at θ = 67° from z and φ = 4° from x", "refractive_index": 2.71, "r_pm_per_V": 6.16, "electrons_part_pm_per_V": 2.9, "ions_part_pm_per_V": 3.27, "vibrations_that_give_most": [{"frequency_cm-1": 30, "part_pm_per_V": 3.63, "kinetic_energy": "61% on Ba, 20% on Se and 15% on Au"}]}, "of_the_largest_n3r_over_the_permittivity": {"light_polarised": "at θ = 79° from z and φ = −4° from x", "field": "at θ = 80° from z and φ = −11° from x", "refractive_index": 2.711, "r_pm_per_V": 5.83, "electrons_part_pm_per_V": 2.9, "ions_part_pm_per_V": 2.93, "clamped_permittivity_along_the_field": 14.0, "vibrations_that_give_most": [{"frequency_cm-1": 30, "part_pm_per_V": 3.24, "kinetic_energy": "61% on Ba, 20% on Se and 15% on Au"}]}, "r_pm_per_V": {"r11": -5.55, "r13": -3.12, "r22": -2.91, "r43": 2.32, "r32": 1.97, "r31": 1.67, "r23": 1.58, "r53": 1.48, "r21": 1.26, "r62": 1.25, "r52": -1.17, "r61": 0.86, "r63": -0.81, "r51": -0.68, "r41": 0.5, "r42": -0.48, "r12": 0.23, "r33": -0.12}, "electrons_parts_pm_per_V": {"r11": -2.47, "r13": -1.32, "r22": -1.82, "r43": 1.02, "r32": 1.03, "r31": 0.61}, "ions_parts_pm_per_V": {"r11": -3.09, "r13": -1.81, "r22": -1.1, "r43": 1.3, "r32": 0.95, "r31": 1.06}, "refractive_indices_for_light_polarised": {"at θ = 51° from z and φ = 137° from x": 2.468, "at θ = 82° from z and φ = −126° from x": 2.653, "at θ = 40° from z and φ = −27° from x": 2.875}}, "ground_state": {"method": "r²SCAN+rVV10", "program": "dft", "energy_above_hull_meV_per_atom": 27, "magnetic_order": "none"}, "notes_on_the_results": {"notes": ["The electrons' response keeps r²SCAN's own gap, which is about 0.9 eV on its k-mesh, though a mesh can miss the band edges. The cell is clamped, as above its acoustic resonances, so the part that a piezoelectric strain adds is left out.", "An assumed error of 0.06 eV/Å² in the force constants could change the largest r by about 0.74 pm/V.", "An assumed error of 0.06 eV/Å² in the force constants could change the r in the largest n³r by about 0.69 pm/V.", "An assumed error of 0.06 eV/Å² in the force constants could change the r in the largest n³r over the permittivity by about 0.61 pm/V.", "The remaining notes are on the crystal's structure and ground state.", "At its size, the gap in r²SCAN+rVV10 is typically 20 to 40% too narrow, by our tests, and can be under half the real one."]}, "run_times": {"this_property": ["r²SCAN DFPT Raman tensors and χ⁽²⁾ with their ground state (8 atoms, 4×4×4 k-mesh, 252-point k-mesh for the density and further k-points of its own for the field's response): 15 min on 16 vCPUs (AMD EPYC).", "r²SCAN+rVV10 finite-difference Γ-point phonons with their ground state (8 atoms, 5×5×5 k-mesh): 2.9 min on 16 vCPUs (AMD EPYC).", "r²SCAN DFPT permittivity and Born charges with their ground state (8 atoms, 5×5×5 k-mesh, further k-points of its own for the field's response): 68 s on 16 vCPUs (AMD EPYC).", "Together these used 5.2 vCPU-hours."]}}